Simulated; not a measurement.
{"title": "Ge dissolved in TiAl₃", "series": ["Ge in intermetallic compounds, on a host atom's site", "Guests in TiAl₃, on the Al site", "Guests in TiAl₃, on the Ti site"], "method": "Plane-wave PAW DFT in our DFT code, in a neutral periodic cell of the ideal crystal, of fixed size, at 0 K, with no zero-point energy or spin–orbit coupling. The learned potential PET-MAD-S 1.6 proposed starting structures, and gives none of the values. r²SCAN relaxed them with quicker settings: a 2×2×2 k-mesh, a smearing of 0.2 eV, coarser grids, larger cores for a host's late metals, and plane waves that fade out around 390 eV. r²SCAN's energies are single points at those structures, on a 6×6×5 mesh (interpolated from a coarser one) with that cutoff at 390 eV and a search for lower electronic and magnetic states, and are extrapolated from a smearing of 0.1 eV to none. PBEsol, RPBE and optB86b-vdW gave single points on the coarse mesh, with spin only where r²SCAN has moments and with those structures stretched to each one's own lattice, and take r²SCAN's correction for the mesh.", "definitions": "A solution energy is that of putting one guest atom in the crystal, and is positive where that costs energy. The guest comes from diamond-cubic Ge. A removed host atom goes to a reservoir at either of two limits. Each is where the host meets that pure element (hexagonal close-packed Ti; face-centred cubic Al) or, if that comes first, where the other element's vacancies cost nothing. Each method has its own limits, which are named as in r²SCAN. These are outer bounds, which ignore antisites, the host's other compounds and any that the guest would form. A relaxation volume is by how much the defect would swell the crystal at a fixed shape (which the bulk modulus also assumes), from the cell's pressure. The strain energy is roughly what that swelling would take off the solution energy, and hasn't been taken off. A route's highest saddle includes the making of any vacancy, and so is its activation energy in equilibrium, along its easiest direction. Routes and sites that aren't listed aren't compared, and may be lower.", "known_errors": "These solution energies haven't been checked against measurements. In compounds, activation energies were on average 51% off the measured ones, and 9 of 10 were too high. That misses our mark for the values. In tests, a final mesh 1.6 times as dense moved 9 solution energies by 0.03 eV on average (0.9% of their size, and 0.06 eV at most). Cells of twice the size moved 15 solution energies by 0.05 eV on average (1.4% of their size, and 0.19 eV at most). VASP in our DFT code's place moved 9 solution energies by 0.01 eV on average (0.3% of their size, and 0.03 eV at most).", "doubts": ["Some of these results are doubtful; see the notes after them."], "host": {"name": "TiAl₃", "structure": "TiAl₃ type", "space_group": "I4/mmm (139)", "r²SCAN lattice constants, Å": [3.825, 3.825, 8.56], "r²SCAN bulk modulus, GPa": 115, "supercell": "108 sites, at least 11.48 Å from their images", "formation energy, eV per atom": {"r²SCAN": -0.44, "PBEsol": -0.4, "RPBE": -0.39, "optB86b-vdW": -0.4}, "r²SCAN mean Bader charges, e": {"Ti": 0.9, "Al": -0.3}, "r²SCAN chemical potentials, in eV from the pure elements'": {"Ti-rich": {"Ti": 0.0, "Al": -0.58}, "Al-rich": {"Ti": -1.74, "Al": 0.0}}}, "sites": {"on the Ti site": {"solution energy, eV": {"against pure Ti": {"r²SCAN": 3.11, "PBEsol": 2.57, "RPBE": 2.6, "optB86b-vdW": 2.61}, "Ti-rich": {"r²SCAN": 3.11, "PBEsol": 2.57, "RPBE": 2.6, "optB86b-vdW": 2.61}, "Al-rich": {"r²SCAN": 1.37, "PBEsol": 0.96, "RPBE": 1.04, "optB86b-vdW": 1.0}}, "agreement": "r²SCAN, PBEsol, RPBE and optB86b-vdW put its value against pure Ti from 2.57 to 3.11 eV, a spread of 17% of r²SCAN's value.", "in r²SCAN": {"guest's nearest atoms' distances, Å": {"Al": [2.73, 2.74, 2.75, 2.76, 2.92, 2.93, 2.93, 2.94, 2.94, 2.94, 2.94, 2.95]}, "guest's Bader charge, e": -1.01, "guest's Bader volume, Å³": 22.1, "guest's moment, μB": 0.0, "relaxation volume, Å³": 5.2, "those distances in the perfect crystal, Å": {"Al": [2.71, 2.71, 2.71, 2.71, 2.87, 2.87, 2.87, 2.87, 2.87, 2.87, 2.87, 2.87]}, "guest's distance from the site, Å": 0.02, "largest move of a host atom, Å": 0.09, "strain energy of the fixed cell, eV": 0.01, "atoms around the guest (x y z from it, Å)": "Al -1.94 -1.92 -0.01; Al 1.95 -1.92 -0.01; Al -1.93 1.96 -0.01; Al 1.94 1.96 -0.01; Al 0.00 -1.98 2.15; Al 0.00 -1.98 -2.16; Al -1.99 0.02 2.15; Al 2.00 0.02 2.15; Al -1.99 0.02 -2.16; Al 0.01 2.01 2.15; Al 2.00 0.02 -2.16; Al 0.01 2.01 -2.15"}}, "on the Al site": {"solution energy, eV": {"against pure Al": {"r²SCAN": -0.05, "PBEsol": -0.28, "RPBE": -0.06, "optB86b-vdW": -0.17}, "Ti-rich": {"r²SCAN": -0.64, "PBEsol": -0.82, "RPBE": -0.58, "optB86b-vdW": -0.71}, "Al-rich": {"r²SCAN": -0.05, "PBEsol": -0.28, "RPBE": -0.06, "optB86b-vdW": -0.17}}, "agreement": "r²SCAN, PBEsol, RPBE and optB86b-vdW put its value against pure Al from -0.28 to -0.05 eV, a spread of 460% of r²SCAN's value.", "in r²SCAN": {"guest's nearest atoms' distances, Å": {"Ti": [2.63, 2.63, 2.64, 2.64], "Al": [2.9, 2.9, 2.9, 2.9, 2.9, 2.9, 2.9, 2.91]}, "guest's Bader charge, e": -1.25, "guest's Bader volume, Å³": 21.1, "guest's moment, μB": 0.0, "relaxation volume, Å³": -0.8, "those distances in the perfect crystal, Å": {"Ti": [2.71, 2.71, 2.71, 2.71], "Al": [2.87, 2.87, 2.87, 2.87, 2.87, 2.87, 2.87, 2.87]}, "guest's distance from the site, Å": 0.0, "largest move of a host atom, Å": 0.07, "strain energy of the fixed cell, eV": 0.0, "atoms around the guest (x y z from it, Å)": "Ti -1.86 -1.86 0.00; Ti 1.86 1.86 0.00; Ti -1.86 1.86 0.00; Ti 1.86 -1.86 0.00; Al 0.00 -1.92 -2.18; Al 1.92 0.00 -2.18; Al -1.92 0.00 -2.18; Al 0.00 1.92 -2.18; Al 1.92 0.00 2.18; Al 0.00 -1.92 2.18; Al 0.00 1.92 2.18; Al -1.92 0.00 2.18", "each Wyckoff site's energy over the lowest, with the quicker settings, eV": [["2b", 0.0], ["4d", 0.08]]}}}, "compared": {"Ti-rich": {"lowest of these sites": {"r²SCAN": "Al site", "PBEsol": "Al site", "RPBE": "Al site", "optB86b-vdW": "Al site"}, "each route's highest saddle over the guest on its lowest site, eV": {"by Al vacancies": {"r²SCAN": 2.93, "PBEsol": 2.79, "RPBE": 2.57, "optB86b-vdW": 2.63}}}, "Al-rich": {"lowest of these sites": {"r²SCAN": "Al site", "PBEsol": "Al site", "RPBE": "Al site", "optB86b-vdW": "Al site"}, "each route's highest saddle over the guest on its lowest site, eV": {"by Al vacancies": {"r²SCAN": 3.51, "PBEsol": 3.33, "RPBE": 3.09, "optB86b-vdW": 3.17}}}}, "notes_on_the_results": {"doubts": ["The route by Al vacancies has doubts, which its own record lists."]}, "run_times": ["r²SCAN relaxation of the perfect supercell, in our DFT code (108 atoms): 36 s on 16 vCPUs (AMD EPYC).", "r²SCAN single points at the full cutoff, on the fine mesh with a search for lower electronic states, and on the coarse mesh, in our DFT code, 3 runs (108 atoms): 355 to 606 s each on 16 vCPUs (AMD EPYC).", "single points in PBEsol, RPBE, optB86b-vdW, in our DFT code, 3 runs (108 atoms): 72 to 130 s each on 8 vCPUs (AMD EPYC).", "relaxations of a reference crystal or molecule in each functional, in our DFT code, 8 runs (1 to 8 atoms): 5 to 43 s each on 8 vCPUs (AMD EPYC, Intel Xeon).", "a search for single sites' forms with the learned potential PET-MAD-S 1.6, which only proposes structures, 2 runs (108 atoms): 74 to 115 s each on 4 vCPUs (AMD EPYC).", "r²SCAN relaxations of one site, in our DFT code, 2 runs (108 atoms): 113 to 216 s each on 8 vCPUs (Intel Xeon)."]}